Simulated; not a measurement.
{"formula": "Ca3Mg2Al", "space_group": "P4/mmm", "property": "Bader charges", "method": {"name": "r²SCAN, with Bader's analysis of the density", "program": "our DFT code", "known_error": "In our tests on over 100 crystals, our DFT code's and VASP's mean charges of an element differed by 0.01 e in the median, and by about 0.3 e at most, in perchlorates, where our DFT code's match a calculation with all the electrons."}, "notes": ["A Bader charge is not an oxidation state: in a salt it's usually smaller, and in an alloy it also counts how the atoms share the space.", "Our own script averages the atoms' charges, and gives any maximum of the density on a bond between two like atoms of a non-metal or metalloid to those atoms.", "Electrons between the atoms, as in an electride, count as an atom's unless the density has a maximum there."], "structure": {"cell": {"a": 3.831, "c": 11.947}, "sites": [["Ca", "1a", 0, 0, 0], ["Ca", "2g", 0, 0, 0.3502], ["Mg", "2h", 0.5, 0.5, 0.1761], ["Al", "1d", 0.5, 0.5, 0.5]], "relaxed_in": "r²SCAN", "starting_structure": "a calculated one from the Alexandria database"}, "values": {"mean_charges_e": {"Ca": 1.23, "Mg": -1.0, "Al": -1.69}, "mean_basin_volumes_Å3": {"Ca": 17.2, "Mg": 40.7, "Al": 42.4}}, "ground_state": {"method": "r²SCAN", "program": "our DFT code", "energy_above_hull_meV_per_atom": 46, "magnetic_order": "none"}, "run_times": {"this_property": ["Our DFT code, r²SCAN single point with Bader charges (6 atoms, 486 k-points): 9 s on 4 vCPUs (AMD EPYC)."]}}